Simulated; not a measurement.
{"material": "amorphous Si₆₈Al₁₉Zr₁₃ oxide", "family": "optical oxide films and glasses", "design": {"base": "Si", "second": "Al", "second_percent": 19, "third": "Zr", "third_percent": 13, "fourth": null, "fourth_percent": 0}, "nominal_atomic_percent": {"Al": 6.54, "O": 65.58, "Si": 23.41, "Zr": 4.48}, "method": "One cell of this glass, which learned potentials quenched from the melt and DFT then relaxed. One cell's values scatter about the glass's. Springs kept the hot anions from pairing. So fast a quench leaves more disorder than a real glass has, and the composition may really crystallise or unmix. VASP then calculated the cells in r²SCAN+rVV10 at one k-point, without spin. A cell counts as relaxed if no force is over 0.15 eV/Å. A learned potential proposes how the ions follow a strain or a field, and directions in which it slides are pinned. That can leave one cell's modulus a fifth too high. The moduli are Voigt's averages, an upper bound. Neighbours are counted within 1.32 times the cation's usual distance to its three nearest anions, and their means are over the cations. The mean bond length averages each kind of bond's median. The formation energy is from the elements' crystals and molecules, whose runs had their own cutoff and k-meshes, with no correction. The electrons' responses are plain r²SCAN's. The spectrum is of independent electrons on a finer mesh, with the empty bands raised by HSE06's shift. Tauc's line is fitted where α is 30,000 to 200,000 per cm, and no gap is given where it ends well below the cells' lowest transitions. The index is at 633 nm, from ε∞ in a finite field, with that spectrum's dispersion.", "check_against_measurements": {"summary": "Against measurements on dense films and bulk glasses of oxides and oxynitrides, this method's mean error, and its root-mean-square error in a change, were: density 1% low and 5% (45 cases); Young's modulus 18% low and 21% (29 cases); index 1% high and 3% (34 cases); dielectric constant κ 3% low and 37% (76 cases); Tauc gap 13% low and 23% (31 cases, and 1 with no value). Over amorphous materials of all sorts, they were 1% high and 2% for 50 bond lengths, and 1% high and 13% for 53 coordination numbers. No formation energy or thermal conductivity was compared.", "properties": {"density": {"bar": "met", "least_change_taken_as_resolved": "12%"}, "Young's modulus": {"bar": "missed, with an error in a change of 21% (23% among films), against a bar of 11% and 64% for predicting no change", "least_change_taken_as_resolved": "26%"}, "refractive index": {"bar": "missed, with an error in a change of 4.1% among films, against a bar of 3.5% and 19% for predicting no change", "least_change_taken_as_resolved": "7%"}, "dielectric constant κ": {"bar": "missed, with an error in a change of 37% (45% among films), against a bar of 15% and 90% for predicting no change", "least_change_taken_as_resolved": "57%"}, "Tauc gap": {"bar": "missed, with an error in a change of 23%, against a bar of 9% and 39% for predicting no change", "least_change_taken_as_resolved": "26%"}, "mean bond length": {"bar": "missed, with an error in a change of 2.7% among films, against a bar of 2% and 22% for predicting no change", "least_change_taken_as_resolved": "4%"}, "mean coordination number": {"bar": "missed, with an error in a change of 13% (15% among films), against a bar of 10% and 69% for predicting no change", "least_change_taken_as_resolved": "17%"}}}, "atoms_in_the_cell": {"Al": 6, "O": 65, "Si": 23, "Zr": 5}, "density_g_per_cm3": 3.048, "youngs_modulus_gpa": 101.956, "mean_coordination": 4.382, "mean_bond_length_angstrom": 1.765, "formation_energy_ev_per_atom": -3.073, "bulk_modulus_gpa": 60.338, "shear_modulus_gpa": 41.841, "failures": [], "structure_from_the_learned_potential": {"cubic_cell_side_angstrom": 10.809, "positions_angstrom": {"Al": [[4.243, 4.773, 7.353], [6.034, 9.239, 1.571], [5.403, 9.116, 6.704], [0.705, 4.032, 6.155], [8.234, 7.908, 6.408], [8.053, 2.37, 3.262]], "O": [[8.012, 1.405, 10.477], [5.123, 5.845, 10.34], [7.196, 4.053, 10.254], [1.686, 7.142, 8.603], [5.538, 2.193, 10.669], [3.26, 2.869, 4.372], [6.984, 2.59, 5.993], [5.343, 7.544, 1.703], [8.473, 4.486, 7.747], [4.634, 0.7, 3.987], [2.235, 3.767, 6.942], [0.152, 5.442, 7.225], [4.972, 4.257, 5.812], [6.133, 9.37, 3.37], [9.533, 7.349, 0.708], [4.506, 8.557, 5.384], [6.742, 8.236, 7.199], [1.727, 1.882, 8.917], [5.344, 4.062, 3.13], [3.548, 6.374, 7.054], [0.512, 4.739, 4.635], [2.49, 0.344, 5.437], [8.259, 9.993, 8.779], [1.878, 8.62, 6.434], [7.587, 6.407, 9.809], [3.936, 8.884, 7.907], [7.015, 1.235, 8.07], [1.444, 6.137, 2.603], [9.753, 2.329, 2.91], [6.187, 10.697, 5.904], [3.005, 6.7, 0.757], [10.134, 9.568, 10.571], [10.627, 2.566, 6.371], [7.307, 0.925, 3.871], [1.212, 3.116, 1.779], [0.452, 10.781, 6.994], [10.324, 7.166, 3.959], [0.774, 0.81, 0.7], [4.442, 8.451, 10.336], [4.407, 0.159, 9.563], [5.153, 10.702, 1.237], [9.689, 9.275, 2.526], [5.96, 5.156, 7.954], [3.951, 3.611, 8.656], [9.238, 7.532, 7.875], [3.616, 5.676, 4.154], [1.097, 8.444, 1.331], [10.13, 5.84, 9.396], [7.281, 2.752, 1.767], [7.388, 5.497, 1.825], [1.592, 4.506, 9.356], [7.775, 3.994, 4.067], [6.411, 6.123, 4.281], [3.216, 1.657, 0.675], [9.756, 1.231, 8.576], [7.259, 8.995, 0.39], [8.55, 6.161, 6.082], [2.174, 0.943, 2.966], [8.75, 8.882, 5.084], [8.79, 0.663, 6.229], [3.083, 8.191, 2.982], [10.072, 4.955, 2.388], [9.722, 3.573, 0.448], [2.116, 9.74, 9.549], [0.415, 9.652, 4.577]], "Si": [[8.201, 0.74, 9.044], [6.057, 10.794, 4.141], [4.512, 7.064, 0.378], [0.182, 5.779, 3.5], [2.731, 7.675, 7.427], [0.819, 5.77, 8.772], [7.245, 1.111, 6.469], [4.593, 0.956, 0.194], [10.145, 1.183, 6.933], [10.419, 3.367, 1.9], [1.867, 1.648, 1.553], [2.158, 7.403, 1.957], [6.409, 5.315, 9.509], [9.962, 8.753, 4.055], [3.698, 9.543, 9.432], [4.231, 4.202, 4.327], [3.141, 1.24, 4.216], [6.748, 4.945, 3.186], [10.343, 8.713, 1.149], [1.36, 10.034, 5.812], [7.035, 2.587, 0.228], [2.386, 3.309, 8.531], [9.333, 5.866, 7.625]], "Zr": [[8.86, 5.38, 0.479], [7.153, 4.566, 6.129], [0.709, 0.308, 9.659], [8.442, 8.354, 9.841], [4.689, 7.394, 3.877]]}}, "structure_relaxed_by_dft": {"cubic_cell_side_angstrom": 10.787, "positions_angstrom": {"Al": [[4.196, 4.732, 7.335], [6.027, 9.216, 1.568], [5.399, 9.088, 6.7], [0.748, 4.031, 6.137], [8.219, 7.887, 6.406], [8.05, 2.364, 3.268]], "O": [[8.005, 1.392, 10.468], [5.11, 5.81, 10.326], [7.191, 4.038, 10.228], [1.683, 7.124, 8.591], [5.532, 2.189, 10.672], [3.239, 2.86, 4.365], [6.935, 2.584, 5.966], [5.333, 7.523, 1.693], [8.447, 4.455, 7.73], [4.625, 0.691, 3.998], [2.278, 3.794, 6.954], [0.161, 5.413, 7.213], [4.941, 4.25, 5.795], [6.125, 9.338, 3.363], [9.514, 7.34, 0.693], [4.509, 8.532, 5.379], [6.733, 8.207, 7.222], [1.726, 1.862, 8.899], [5.338, 4.045, 3.123], [3.551, 6.357, 7.048], [0.55, 4.743, 4.622], [2.471, 0.348, 5.439], [8.26, 9.982, 8.728], [1.864, 8.593, 6.414], [7.569, 6.39, 9.764], [3.921, 8.875, 7.877], [6.994, 1.244, 8.06], [1.42, 6.151, 2.571], [9.751, 2.319, 2.921], [6.183, 10.66, 5.898], [2.988, 6.707, 0.737], [10.095, 9.569, 10.541], [10.66, 2.558, 6.346], [7.293, 0.919, 3.853], [1.229, 3.122, 1.791], [0.438, 10.744, 6.994], [10.291, 7.162, 3.963], [0.753, 0.816, 0.705], [4.455, 8.423, 10.286], [4.413, 0.162, 9.535], [5.125, 10.665, 1.242], [9.638, 9.262, 2.517], [5.932, 5.133, 7.927], [3.967, 3.583, 8.674], [9.244, 7.514, 7.856], [3.593, 5.668, 4.114], [1.086, 8.462, 1.322], [10.102, 5.808, 9.375], [7.29, 2.765, 1.771], [7.367, 5.499, 1.816], [1.591, 4.485, 9.359], [7.772, 3.987, 4.064], [6.393, 6.111, 4.276], [3.201, 1.651, 0.662], [9.736, 1.261, 8.552], [7.246, 8.986, 0.377], [8.527, 6.145, 6.073], [2.174, 0.925, 2.957], [8.7, 8.871, 5.078], [8.773, 0.691, 6.205], [3.078, 8.201, 2.968], [10.042, 4.944, 2.394], [9.72, 3.564, 0.446], [2.113, 9.712, 9.541], [0.394, 9.643, 4.568]], "Si": [[8.189, 0.749, 9.024], [6.049, 10.761, 4.139], [4.504, 7.046, 0.365], [0.181, 5.78, 3.494], [2.726, 7.656, 7.408], [0.822, 5.748, 8.763], [7.22, 1.116, 6.456], [4.581, 0.951, 0.195], [10.133, 1.192, 6.914], [10.41, 3.36, 1.906], [1.86, 1.643, 1.551], [2.147, 7.416, 1.94], [6.392, 5.293, 9.48], [9.916, 8.748, 4.048], [3.694, 9.526, 9.405], [4.207, 4.192, 4.306], [3.13, 1.228, 4.214], [6.742, 4.929, 3.178], [10.305, 8.712, 1.142], [1.347, 10.01, 5.803], [7.032, 2.581, 0.236], [2.4, 3.287, 8.549], [9.317, 5.836, 7.612]], "Zr": [[8.846, 5.37, 0.477], [7.106, 4.561, 6.124], [0.687, 0.294, 9.641], [8.416, 8.342, 9.792], [4.68, 7.38, 3.857]]}}, "run_times": ["melt and quench on the learned potential PET-MAD-S 1.6 (with VASP's single points, to correct its pressure), 6 runs (96 to 102 atoms): 2,820 to 7,006 s each on 4 vCPUs (AMD EPYC, Intel Xeon).", "r²SCAN+rVV10 relaxation in VASP, 6 runs (96 to 102 atoms): 226 to 491 s each on 16 vCPUs (AMD EPYC, Intel Xeon).", "r²SCAN response to a field in VASP, 4 runs (96 to 102 atoms): 894 to 1,378 s each on 16 vCPUs (Intel Xeon).", "r²SCAN response to a field in VASP (again, by damped steps, as the Born charges had missed their sum rule), 2 runs (99 to 102 atoms): 1,984 to 2,295 s each on 16 vCPUs (AMD EPYC).", "r²SCAN+rVV10 force constants in VASP, 4 runs (96 to 102 atoms): 463 to 914 s each on 16 vCPUs (AMD EPYC, Intel Xeon).", "r²SCAN+rVV10 elastic constants in VASP, 6 runs (96 to 102 atoms): 590 to 1,247 s each on 16 vCPUs (AMD EPYC, Intel Xeon).", "HSE06 levels in VASP, 4 runs (96 to 102 atoms): 121 to 173 s each on 16 vCPUs (AMD EPYC, Intel Xeon).", "r²SCAN optical spectrum in VASP, 4 runs (96 to 102 atoms): 507 to 1,049 s each on 16 vCPUs (AMD EPYC)."]}